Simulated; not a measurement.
{"step": "Al(CH3)2Br* → Al(CH3)2* + Br*", "face": "γ-TiAl(110)", "about": "Part of a network of reactions for the thermal atomic layer deposition of TiAl on itself. The slab was cut from the crystal at rev-vdW-DF2's lattice (a = 2.808, c = 4.064 Å), and is 8.4 Å thick, with its lowest 57% of atoms held and Al outermost. Its indices are those of the usual four-atom cell, whose a is √2 times that one. In rev-vdW-DF2 it had the lowest surface energy, by only 1 to 3%, of 8 endings of 5 low-index faces that aren't polar, each in its smallest cell, at chemical potentials midway between those of the film's equilibria with its two neighbouring solids. In rev-vdW-DF2's tests of this slab with Cl, CO and an adatom, a finer k-mesh than the energies' moved an energy of adsorption by up to 0.02 eV (1.3%), a wider cell (where the site was the same) by 0.02 eV (1.4%), and more held layers by 0.09 eV (6.0%), where the percentages are of those energies' mean size. The film is taken to be this form of the crystal, though it may grow in another, or be amorphous. The clean slab has no moment in rev-vdW-DF2, but r²SCAN+rVV10 has a magnetic state that is 5 meV an atom lower, which isn't used.", "method": "Plane-wave PAW DFT in our DFT code. rev-vdW-DF2 made the structures and vibrations, from starts that learned potentials proposed, and r²SCAN+rVV10, optB88-vdW and RPBE are single points on those structures. optB88-vdW is close kin to rev-vdW-DF2, so their agreement shows little, and RPBE has no dispersion, so it binds large fragments too weakly. A star marks what is adsorbed. Each fragment is alone in its cell on a clean face, where a film that grows is crowded and rough. Energies are electronic, with no zero-point energy unless they say so. The slab is Al48Ti36, with its lowest 48 atoms held, in a cell of 1.37 nm² by 25 Å, with a dipole correction. Its k-mesh is 2×2 shifted for structures and 3×3 for energies, which are extrapolated from a Gaussian smearing of 0.2 eV. Each energy had a search for lower electronic states. rev-vdW-DF2's also tested for a magnet, and the other methods have spin only where it found one. Wavenumbers are with the slab held still, so by the reduced mass the stretch of a bond to one of its atoms is too low, by up to about half where that atom is much the lighter. Reactants and products are each at their lowest found, and apart, from runs that aren't among those timed here. Free molecules and solids were relaxed in rev-vdW-DF2 too, in cells and meshes of their own, and each method has one cutoff for them and the slab. Atoms count as bonded within 1.22 times the sum of their covalent radii plus 0.1 Å, and hollows of different stacking aren't told apart.", "search": "The learned potential PET-MAD began 18 scans and 40 guesses with the bonds half made, and refined the lowest, which it also tried at 24 other places. Another learned potential climbed from 32 copies of the lowest tops. DFT tried 3 of the lowest paths, and a lower one may exist. Moves between sites and conformers are taken to be faster than the step. One calculator jumped between all these structures, which is the likely cause of any warning on its trajectory's energy.", "known_errors": ["Against 15 barriers of small molecules on Ru, Rh, Ir and NiAl, derived from measurements (three are those of functionals that match molecular beams, one of them RPBE), the mean absolute error was 0.41 eV (46% of the mean size) in rev-vdW-DF2, 0.50 (55%) in r²SCAN+rVV10, 0.35 (39%) in optB88-vdW and 0.16 (18%) in RPBE. On average rev-vdW-DF2 put the 7 from the gas 0.56 eV (77%) too low, the 5 splittings on the surface 0.29 eV (31%) too low and the 3 recombinations 0.28 eV (22%) too high. In rev-vdW-DF2, 29 differences between them of over 0.2 eV (0.87 on average) were 58% off, and 86% had the right sign. So rev-vdW-DF2 missed our pass mark (0.2 eV and 25%, with differences under 50% off and 85% right in sign). RPBE met it. Trends between faces are barely tested. No measured case had a halogen, a precursor or a large ligand, or was on Mo or a silicide.", "In all 26 whole reactions that were checked against tabulated enthalpies (of metal halides, carbonyls and RuO₄), all four methods put the way from the gaseous precursor to the film too far uphill, by a mean 1.6 to 1.9 eV a molecule (47% to 57% of the mean size). Their spread doesn't show this error, and how it's shared among the steps is unknown.", "A random 162 steps were searched again on PET-MAD alone, about three times as hard and from another seed. In rev-vdW-DF2 its top was over 0.1 eV lower (about 14% of a typical barrier) in 24, and that much higher in 11. Only 10 of the lower ones were converged saddles that lead to the products, and those were at most 0.5 eV lower.", "As a test of the program alone, VASP made r²SCAN+rVV10 single points on the same structures for 1099 steps of smaller fragments without spin. Its barriers differed from our DFT code's by a mean 0.004 eV (0.6% of their mean size), and by at most 0.03."], "outcome": "The top is a saddle that was converged on DFT's forces, with a negative curvature along its mode. DFT relaxations from its two sides gave the structures before and after it. Those could stop at 0.05 eV/Å, so either may be a shelf and no true minimum.", "top_above_the_reactants_eV": {"rev-vdW-DF2": 0.1, "r²SCAN+rVV10": 0.12, "optB88-vdW": 0.1, "RPBE": 0.12, "range": "0.02 eV, 18% of their mean size (0.02 eV without RPBE)"}, "top_above_the_free_molecule_eV": {"rev-vdW-DF2": -1.25, "r²SCAN+rVV10": -1.39, "optB88-vdW": -1.22, "RPBE": -0.4, "range": "0.99 eV, 93% of their mean size (0.17 eV without RPBE)", "signs": "agree"}, "reaction_energy_eV": {"rev-vdW-DF2": 0.31, "r²SCAN+rVV10": 0.41, "optB88-vdW": 0.3, "RPBE": 0.25, "range": "0.16 eV, 50% of their mean size (0.11 eV without RPBE)", "signs": "agree"}, "rates": {"about": "By transition-state theory, at kT/h over the highest in free energy of the top and the two sides, with no tunnelling, diffusion or count of equivalent paths. Where two fragments meet, a constant is per site, and is to be multiplied by both coverages. The adsorbate's atoms vibrate harmonically on a rigid slab, with imaginary modes and those under 50 cm⁻¹ raised to that, which understates the entropy of what is loosely bound.", "°C": [200, 300, 400], "forward": {"rev-vdW-DF2_zero_point_change_to_the_top_eV": 0.0, "rev-vdW-DF2_prefactor_over_the_top_at_300_°C_per_s": "1.7e+12", "log10_rate_constant_per_s": {"rev-vdW-DF2": [10.9, 11.4, 11.5], "r²SCAN+rVV10": [9.8, 10.7, 11.3], "optB88-vdW": [11.0, 11.4, 11.5], "RPBE": [11.0, 11.2, 11.4], "range": [1.2, 0.7, 0.2], "range_without_RPBE": [1.2, 0.7, 0.2]}}, "backward": {"rev-vdW-DF2_zero_point_change_to_the_top_eV": 0.01, "rev-vdW-DF2_prefactor_over_the_top_at_300_°C_per_s": "1.6e+11", "log10_rate_constant_per_s": {"rev-vdW-DF2": [13.0, 13.0, 12.7], "r²SCAN+rVV10": [13.0, 13.1, 13.1], "optB88-vdW": [13.0, 12.8, 12.6], "RPBE": [12.5, 12.3, 12.1], "range": [0.5, 0.8, 1.0], "range_without_RPBE": [0.0, 0.3, 0.5]}}, "from_the_gas": {"about": "Of an ideal gas that is trapped at every collision, and then either leaves or takes this step, on 15 sites a nm².", "collisions_per_site_and_s_at_10_Pa": [6900.0, 6300.0, 5800.0], "log10_chance_per_collision": {"rev-vdW-DF2": [0.0, 0.0, 0.0], "r²SCAN+rVV10": [0.0, 0.0, 0.0], "optB88-vdW": [0.0, 0.0, 0.0], "RPBE": [-2.0, -2.6, -3.0], "range": [2.0, 2.6, 3.0], "range_without_RPBE": [0.0, 0.0, 0.0]}}}, "in_rev-vdW-DF2": {"apart": {"Al(CH3)2Br*": "Al to 4 Al and 1 Ti; Br to 1 Al; C to 1 Al", "Al(CH3)2*": "Al to 4 Al and 1 Ti", "Br*": "Br to 2 Al"}, "along_the_path": {"before": {"eV_against_the_top_on_the_structures_mesh": -0.08, "parting_Al1–Br2_Å": 2.62, "bonded": "Al to 4 Al and 1 Ti; Br to 1 Al; C to 1 Al"}, "top": {"eV_against_the_top_on_the_structures_mesh": 0.0, "parting_Al1–Br2_Å": 3.13, "bonded": "Al to 4 Al and 1 Ti; Br to 2 Al; C to 1 Al"}, "after": {"eV_against_the_top_on_the_structures_mesh": -0.03, "parting_Al1–Br2_Å": 3.51, "bonded": "Al to 4 Al and 1 Ti; Br to 2 Al; C to 1 Al"}}, "at_the_top": {"bonds_to_the_slab_Å": {"Al1–Al(s)": [2.6, 2.89, 2.92, 3.16], "Al1–Ti(s)": [2.69], "Br2–Al(s)": [2.51, 3.01], "C7–Al(s)": [2.16]}, "own_bonds_Å": {"Al1–C3": 1.97, "Al1–C7": 2.27}, "bader_charge_e": -1.24, "bader_charges_e": {"Al1": 1.07, "Br2": -0.77, "C3": -0.7, "C7": -0.9}, "work_function_eV": {"clean": 4.29, "with_it": 4.43}, "d_band_centre_of_the_bonded_atoms_when_clean_eV": 1.13, "largest_move_of_a_slab_atom_Å": 0.25, "wavenumbers_cm-1": "36i 37 90 97 109 129 135 145 167 197 212 252 378 523 610 633 647 666 1171 1186 1381 1384 1391 1397 2900 2920 2953 2990 2997 3012", "structure_Å": "Al1 0.00 0.00 1.42; Br2 -2.09 2.12 2.40; C3 -0.47 -0.98 3.07; H4 -1.49 -1.38 3.02; H5 0.22 -1.83 3.20; H6 -0.40 -0.34 3.96; C7 1.72 1.16 2.34; H8 2.60 1.83 2.31; H9 0.96 1.74 2.89; H10 2.04 0.30 2.96; Ti(s) -0.19 -0.25 -1.26; Al(s) -2.26 -1.67 -0.03; Al(s) 1.90 -1.67 -0.04; Al(s) -2.31 1.12 0.10; Al(s) 1.99 1.16 0.20; Al(s) -2.22 3.97 0.02"}}, "notes": ["No barrier was sought between the gas and its adsorbed state.", "In rev-vdW-DF2, r²SCAN+rVV10, optB88-vdW, RPBE the top lies below the reactants or the products, so the barrier is only the rise to the higher of those."], "notes_on_the_results": {"doubts": ["The minimum just after the top lies 0.24 eV below the products apart, so the way back from there is that much higher."]}, "run_times": ["a search for a fragment's poses with the learned potential PET-MAD (94 atoms): 940 s on 16 vCPUs (Intel Xeon).", "a search for a step's saddles with the learned potential PET-MAD (94 atoms): 847 s on 16 vCPUs (AMD EPYC).", "rev-vdW-DF2 search for a saddle and its ends in our DFT code, with the learned potential PET-MAD choosing the steps, 2 runs (94 atoms): 208 to 511 s each on 16 vCPUs (AMD EPYC).", "rev-vdW-DF2 relaxation of a slab in our DFT code (84 atoms): 24 s on 16 vCPUs (AMD EPYC).", "rev-vdW-DF2 single point on a slab in our DFT code, with a search for lower electronic states, 3 runs (84 to 94 atoms): 22 to 299 s each on 16 vCPUs (AMD EPYC).", "r²SCAN+rVV10 single point on a slab in our DFT code, with a search for lower electronic states, 2 runs (84 to 94 atoms): 85 to 202 s each on 16 vCPUs (AMD EPYC).", "optB88-vdW single point on a slab in our DFT code, with a search for lower electronic states, 2 runs (84 to 94 atoms): 35 to 49 s each on 16 vCPUs (AMD EPYC).", "RPBE single point on a slab in our DFT code, with a search for lower electronic states, 2 runs (84 to 94 atoms): 26 to 38 s each on 16 vCPUs (AMD EPYC).", "searches for saddles and their ends with a learned potential, and not DFT (94 atoms): 18 s on one shared H100.", "rev-vdW-DF2 force constants of an adsorbate by finite differences in our DFT code, 2 runs (94 atoms): 491 to 1,324 s each on 16 vCPUs (AMD EPYC, Intel Xeon)."]}